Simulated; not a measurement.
{"material": "amorphous Ta₄₀Ti₃₆Si₂₄", "nominal_atomic_percent": {"Si": 24.0, "Ta": 40.0, "Ti": 36.0}, "how_its_cells_were_made": "The learned potential PET-MAD-S 1.6 cooled 6 melts of about 100 atoms (starting temperature 2700 to 3100 K) at 30 to 34 K/ps, with its pressure corrected to DFT's, to 45% of their starting temperature, and then to 300 K in a few ps. VASP, in r²SCAN at one k-point, without spin, then relaxed each glass's atoms and volume at 0 K. So fast a quench leaves more disorder than a real glass has, and the composition may really crystallise or unmix.", "cell": "Number 4 of 6. One cell's values scatter about the glass's.", "atoms_in_the_cell": {"Si": 24, "Ta": 40, "Ti": 36}, "structure": {"method": "A learned potential's quench, relaxed in r²SCAN by VASP.", "cubic_cell_side_angstrom": 11.867, "positions_angstrom": {"Si": [[5.96, 4.34, 2.66], [11.71, 8.21, 3.22], [4.54, 10.11, 9.02], [1.4, 11.61, 2.86], [10.44, 7.66, 10.47], [2.74, 1.54, 9.83], [0.05, 3.64, 4.29], [3.59, 5.46, 7.2], [8.6, 4.8, 6.72], [8.24, 6.64, 2.06], [11.61, 4.13, 9.56], [0.61, 4.41, 2.1], [8.64, 10.34, 1.78], [3.26, 4.99, 11.57], [10.89, 10.45, 4.69], [1.74, 8.25, 6.44], [6.95, 4.14, 11.32], [11.48, 11.0, 8.67], [3.5, 2.17, 0.88], [4.38, 1.99, 5.99], [7.06, 9.61, 4.39], [3.39, 7.56, 2.79], [11.05, 1.14, 11.81], [0.63, 8.11, 11.5]], "Ta": [[9.48, 3.2, 10.97], [8.83, 0.01, 4.14], [7.42, 4.59, 8.9], [7.05, 1.77, 9.87], [1.36, 6.13, 10.19], [11.14, 8.12, 5.89], [7.29, 7.61, 8.76], [6.95, 2.85, 6.31], [1.78, 2.21, 2.75], [4.51, 2.27, 3.42], [1.18, 3.27, 11.68], [11.43, 10.4, 11.1], [5.73, 8.57, 10.77], [7.9, 5.1, 4.29], [8.16, 6.47, 11.18], [6.86, 11.23, 11.78], [10.19, 6.04, 8.49], [1.03, 5.95, 7.38], [9.55, 2.83, 5.06], [8.61, 9.46, 11.05], [8.43, 4.1, 1.57], [8.7, 1.01, 1.13], [6.13, 2.17, 0.97], [0.16, 1.55, 9.45], [4.69, 3.07, 10.58], [3.32, 4.84, 2.43], [5.92, 11.78, 5.3], [1.69, 0.27, 0.22], [4.44, 0.1, 11.14], [3.47, 7.82, 8.45], [2.33, 3.91, 8.9], [5.05, 4.46, 5.05], [9.36, 0.24, 9.71], [4.91, 3.46, 7.92], [3.78, 7.25, 5.37], [1.57, 9.46, 1.51], [0.63, 8.56, 8.78], [10.49, 0.66, 6.8], [2.93, 0.28, 4.88], [1.31, 6.28, 4.35]], "Ti": [[3.39, 7.4, 0.08], [2.13, 11.08, 9.16], [0.17, 1.03, 4.72], [2.02, 1.34, 7.26], [10.56, 5.84, 3.1], [6.1, 6.0, 6.83], [5.04, 5.84, 9.79], [5.9, 9.09, 6.76], [0.73, 10.65, 6.55], [4.82, 0.61, 8.16], [10.76, 5.43, 5.74], [7.31, 2.27, 3.49], [9.7, 9.14, 8.55], [0.01, 3.17, 6.97], [2.39, 3.64, 5.5], [7.03, 10.67, 9.05], [9.2, 8.53, 3.7], [4.57, 9.65, 4.03], [10.28, 8.2, 1.14], [5.69, 6.02, 0.79], [8.77, 10.1, 6.28], [4.41, 9.56, 1.13], [10.74, 2.54, 2.17], [10.88, 5.36, 0.11], [1.18, 6.63, 1.55], [11.0, 11.16, 2.0], [6.44, 11.57, 2.6], [3.47, 10.12, 6.61], [7.84, 0.62, 7.29], [2.68, 9.54, 10.81], [3.81, 11.83, 2.18], [1.81, 9.51, 4.25], [6.86, 8.63, 1.51], [8.49, 7.35, 6.26], [9.53, 2.89, 8.19], [6.04, 7.1, 3.75]]}}, "density": {"method": "The volume that VASP's r²SCAN gave after the learned potential's quench.", "known_error": "Against 31 measured amorphous metals it was 3% high on average, and its root-mean-square error in a change was 9%.", "g_per_cm3": 9.57}, "resistivity": {"method": "Calculated by the Kubo–Greenwood formula, in r²SCAN without spin, by our plane-wave PAW DFT code, at 500 eV on a shifted 3×3×3 mesh. The formula's delta function is broadened to a half-width of 0.1 eV at 1/e of its height. The conductivity is averaged over the axes. The structure is VASP's relaxed one, with no thermal motion, so the temperature enters only by the Fermi function. Spin–orbit coupling, localisation beyond the cell, and a real sample's impurities, voids and surfaces are left out.", "known_error": "It narrowly missed our bar on 93 measured amorphous metals with under 40% of Mn, Fe and Co. It was about 10% low on average, and the root-mean-square error of the logarithm was 26% (32% among films), against 53% for one constant. By a split made afterwards, the 71 that are based on transition metals give 21% against 28%, with 83% of clearly different pairs in the right order, where our bar is 85%. All ten that measure over 300 µΩ cm came out at 0.4 to 0.7 of that. Only one of the 93 held nitrogen, and none was a boride or phosphide of an early transition metal.", "cautions": ["Some of these results are doubtful; see the notes after them."], "at_300_k_microohm_cm": 205.0, "at_other_broadenings_microohm_cm": {"0.05 eV": 215.0, "0.2 eV": 191.0, "0.4 eV": 179.0}, "notes_on_the_results": {"cautions": ["In this cell, the program found no broadening at which the conductivity is level at 300 K.", "The ten checked alloys that were calculated at over 200 µΩ cm came out at 0.5 to 1.4 of their measured values, and mostly too low."]}}, "density_of_states": {"method": "Our sums over the same levels, in r²SCAN without spin, by our plane-wave PAW DFT code, each broadened by exp(−x²/s²) with s = 0.15 eV, and counting both spins.", "known_error": "It wasn't checked against measurements. A measured Sommerfeld coefficient is larger than the bare one, by the electrons' coupling to vibrations and spins.", "at_the_fermi_level_per_ev_and_atom": 0.77}, "run_times": ["r²SCAN ground state and Kubo–Greenwood sums in our DFT code (100 atoms): 244 s on 16 vCPUs (AMD EPYC)."]}